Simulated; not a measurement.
{"formula": "FrNbF6", "space_group": "P4_2/mcm", "property": "relaxed structure and formation energy", "method": {"name": "r²SCAN", "program": "dft", "known_error": "On oxides and halides in our tests, it missed measured formation enthalpies by 0.07 eV per atom and volumes by 1% on average."}, "notes": ["A learned potential took the relaxation's first steps, and DFT finished it. No distortion of lower symmetry was looked for, except any that an order of spins or orbitals brings, so the crystal may be unstable against one.", "The values with spin–orbit coupling rest on a further run, with no atom moved. All the others leave it out.", "The hull is built from a list of measured and predicted phases of these elements, in the same method. Most of those were relaxed by a learned potential and then loosely by DFT, which in a few left the potential's cell as it was.", "A label such as F1 counts that element's sites, in the structure's order.", "The formation energy is relative to bcc Fr (a calculated form, as the solid has never been made), bcc Nb and F₂ molecules.", "Rough estimates, from structures that learned potentials relaxed, put some other structures of this formula higher, and DFT didn't calculate them.", "Nearly all the compounds of Fr from which the hull is built are copies of like elements' compounds, so a missing competing phase is likelier than usual.", "Francium has no stable isotope, so this crystal is radioactive.", "The gap of a halide in r²SCAN is typically 25 to 35% too narrow, by our tests.", "With spin–orbit coupling a gap in r²SCAN is usually too narrow, so it needn't be nearer the real one than the gap without."], "structure": {"cell": {"a": 5.792, "c": 10.438}, "sites": [["Fr", "2b", 0, 0, 0.25], ["Nb", "2c", 0.5, 0.5, 0], ["F", "4i", 0.2665, 0.2665, 0], ["F", "8o", 0.3355, 0.3355, 0.3714]], "relaxed_in": "r²SCAN", "before_relaxation": {"source": "a guess, made by putting other elements into another crystal's structure, with its cell estimated from like compounds, by learned potentials and a fit to DFT's volumes", "space_group": "P4_2/mcm", "cell": {"a": 5.693, "c": 10.532}, "sites": [["Fr", "2b", 0, 0, 0.25], ["Nb", "2c", 0.5, 0.5, 0], ["F", "4i", 0.2601, 0.2601, 0], ["F", "8o", 0.3319, 0.3319, 0.3708]]}}, "values": {"formation_energy_eV_per_atom": -3.389, "energy_above_hull_meV_per_atom": 0, "band_gap_eV": 6.16, "gap_is_direct": false, "least_direct_gap_eV": 6.19, "density_g_per_cm3": 4.08, "volume_Å3_per_atom": 21.88, "magnetic_order": "none", "formation_energy_with_spin_orbit_eV_per_atom": -3.388, "band_gap_with_spin_orbit_eV": 5.93, "least_direct_gap_with_spin_orbit_eV": 5.96, "dimensions_of_bonding": 3, "is_polar": false, "nearest_neighbours_Å": {"Nb–F": 1.9, "Fr–F": 3.03}, "neighbours": {"Fr": "8 F (4 at 3.03 and 4 at 3.40 Å) [FrF₈ triangular dodecahedron]", "Nb": "6 F (4 at 1.90 and 2 at 1.91 Å) [NbF₆ octahedron]", "F1": "1 Nb at 1.91 Å and 2 Fr at 3.40 Å", "F2": "1 Nb at 1.90 Å and 1 Fr at 3.03 Å"}, "lowest_mixture_of_other_formulas": [{"formula": "Fr2NbF7", "space_group": "C2/c", "share_of_atoms": 0.625, "formation_energy_eV_per_atom": -3.322, "structure_is_by_analogy": true}, {"formula": "NbF5", "space_group": "C2/m", "share_of_atoms": 0.375, "formation_energy_eV_per_atom": -3.339, "structure_is_from": "the Materials Project"}], "energy_above_that_mixture_meV_per_atom": -60}, "notes_on_the_results": {"notes": ["The relaxed crystal is itself among the listed phases, one built by analogy with a form of KNbF₆.", "No moments survive from a start with parallel spins.", "The band gap is indirect, from X to Γ. The least direct gap lies at X."]}, "run_times": {"relaxation_and_ground_state": ["The learned potential PET-MAD, first guess at the structure, which DFT may not use (16 atoms): 14 s on 4 vCPUs (AMD EPYC).", "r²SCAN single point, 3 runs (16 atoms): from 9 s (16 k-points) to 41 s (36 k-points, spin-polarised) on 4 vCPUs, summing to 85 s.", "r²SCAN relaxation (16 atoms, 36 k-points, 7 steps): 62 s on 4 vCPUs (Intel Xeon).", "r²SCAN single point with band energies (16 atoms, 36 k-points, bands at 42 k-points): 9 s on 16 vCPUs (AMD EPYC).", "r²SCAN single point with band energies, 2 runs (16 atoms, 36 k-points): 11 s (bands at 7 k-points) and 16 s (bands at 15 k-points) on 4 vCPUs (AMD EPYC).", "r²SCAN+SOC single point with band energies, 2 runs (16 atoms, 16 k-points): 36 s (bands at 11 k-points) and 5.1 min (with a search for the band edges over many further k-points) on 16 vCPUs.", "Together these used 1.8 vCPU-hours."]}}